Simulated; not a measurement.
{"formula": "Zr3ZnO", "space_group": "Cmcm", "property": "surface energy and work function", "of": {"face": "(0 1 0)", "termination": "half a plane of O, with Zr at 0.59 Å beneath it as cut"}, "method": {"name": "r²SCAN on a slab", "program": "dft", "known_error": "In our r²SCAN tests, work functions were 0.2 eV too low on average and up to 0.7 (37 faces of 16 crystals), and five elements' mean surface energies within 21% of measurement; compounds' are untested."}, "notes": ["The surface stress is rough: in our test on one face of a metal, it went from 0.8 to 1.9 N/m with the mesh and the thickness.", "The cut leaves half of one plane on each side, and a face that ends in a whole plane can have very different values.", "The cut breaks 33.2 Zr–Zr (3.04 to 3.22 Å), 19.9 Zr–O (2.28 to 2.29 Å) and 6.6 Zr–Zn (3.42 Å) bonds per nm², for the two new faces together.", "The slab is bare and stoichiometric. A learned potential (PET-OMat) chose its cut and starting positions, from which r²SCAN relaxed it. A reconstruction may have been missed, and no other thickness was tried."], "structure": {"cell": {"a": 3.402, "b": 11.254, "c": 8.848}, "sites": [["Zr", "4c", 0, 0.0522, 0.25], ["Zr", "8f", 0, 0.3696, 0.0459], ["Zn", "4c", 0, 0.7483, 0.25], ["O", "4a", 0, 0, 0]], "relaxed_in": "r²SCAN", "starting_structure": "a calculated one from the Open Quantum Materials Database", "slab": {"atoms": 60, "thickness_A": 16.9, "surface_cell": {"a": 6.8, "b": 8.85, "gamma": 90.0}}}, "values": {"surface_energy_J_per_m2": 1.6, "work_function_eV": 3.51, "tensile_surface_stress_averaged_over_directions_N_per_m": 1.4, "outer_atoms_move_out_from_slab_middle_A": {"O": -0.29}}, "ground_state": {"method": "r²SCAN", "program": "dft", "energy_above_hull_meV_per_atom": 0, "magnetic_order": "none"}, "run_times": {"this_property": ["The learned potential PET-OMat, first guess at the structure, which DFT may not use (10 atoms): 9 s on 4 vCPUs (Intel Xeon).", "The learned potential PET-OMat, screening and relaxations of candidate slabs, 3 runs (at most 112 atoms): from 35 s (1 face) to 4.0 min (14 faces) on 16 vCPUs (AMD EPYC), summing to 5.6 min.", "r²SCAN relaxation in a fixed cell, 2 runs (cell with vacuum): 5 s (50 atoms, 25 k-points, 6 steps) and 5 s (20 atoms, 121 k-points, 5 steps) on one H100 GPU.", "r²SCAN relaxation in a fixed cell (60 atoms, 30 k-points, cell with vacuum, 7 steps): 1.9 min on 16 vCPUs (Intel Xeon 6975P-C).", "r²SCAN single point, 4 runs: from 81 s (10 atoms, 2,048 k-points) to 4.9 min (50 atoms, 56 k-points, cell with vacuum) on 4 vCPUs (Intel Xeon 6975P-C), summing to 10 min.", "r²SCAN single point (60 atoms, 56 k-points, cell with vacuum): 1.8 min on 16 vCPUs (AMD EPYC).", "r²SCAN single point (20 atoms, 672 k-points): 4 s on one H100 GPU.", "Together these used 3.2 vCPU-hours and 14 s of an H100.", "These runs were for 3 cuts of its faces together."]}}